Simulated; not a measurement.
{"fragment": "SiH3Cl", "formula": "SiH3Cl", "face": "IrSi(011)", "about": "Part of a network of reactions for the thermal atomic layer deposition of IrSi on itself. The slab was cut from the crystal at rev-vdW-DF2's lattice (a = 5.556, b = 3.295, c = 6.265 Å), and is 7.4 Å thick, with its lowest 50% of atoms held and Si outermost. In rev-vdW-DF2 it had the lowest surface energy, by only 1 to 3%, of 38 endings of 9 low-index faces that aren't polar, each in its smallest cell, at chemical potentials midway between those of the film's equilibria with its two neighbouring solids. In rev-vdW-DF2's tests of this slab with Cl, CO and an adatom, a finer k-mesh than the energies' moved an energy of adsorption by up to 0.03 eV (1.6%), and more held layers by 0.07 eV (4.1%), where the percentages are of those energies' mean size.", "method": "Plane-wave PAW DFT. rev-vdW-DF2 made the structures and vibrations, from starts that learned potentials proposed, and r²SCAN+rVV10, optB88-vdW and RPBE are single points on those structures. optB88-vdW is close kin to rev-vdW-DF2, so their agreement shows little, and RPBE has no dispersion, so it binds large fragments too weakly. A star marks what is adsorbed. Each fragment is alone in its cell on a clean face, where a film that grows is crowded and rough. Energies are electronic, with no zero-point energy unless they say so. The slab is Ir48Si48, with its lowest 48 atoms held, in a cell of 1.57 nm² by 25 Å, with a dipole correction. Its k-mesh is 2×2 shifted for structures and 2×2 shifted for energies, which are extrapolated from a Gaussian smearing of 0.2 eV. Each energy had a search for lower electronic states. rev-vdW-DF2's also tested for a magnet, and the other methods have spin only where it found one. Free molecules and solids were relaxed in rev-vdW-DF2 too, in cells and meshes of their own, and each method has one cutoff for them and the slab. Atoms count as bonded within 1.22 times the sum of their covalent radii plus 0.1 Å, and hollows of different stacking aren't told apart. Wavenumbers are with the slab held still, so by the reduced mass the stretch of a bond to one of its atoms is too low, by up to about half where that atom is much the lighter.", "search": "The learned potential PET-MAD relaxed 40 starts, which were made by bringing the free molecule down onto the face, so a form that lies behind a barrier isn't among them. It then tried 16 changes to the lowest. Another learned potential relaxed 96 more starts. DFT relaxed 5 of the proposed structures.", "known_errors": ["Against 9 binding energies of H, O and small molecules on Ru, Rh and Ir, derived from measurements, the mean absolute error was 0.33 eV (29% of the mean size) in rev-vdW-DF2, 0.49 (43%) in r²SCAN+rVV10, 0.33 (29%) in optB88-vdW and 0.29 (25%) in RPBE. In rev-vdW-DF2, all of them were too strong. RPBE's error is mostly that of NH₃ and two alkanes, which it binds too weakly or not at all. In rev-vdW-DF2, 7 differences between them of over 0.2 eV (0.61 on average) were 25% off, and 100% had the right sign. So rev-vdW-DF2 missed our pass mark (0.2 eV and 25%, with differences under 50% off and 85% right in sign). Trends between faces are barely tested. No measured case had a halogen, a precursor or a large ligand, or was on Mo or a compound.", "A random 75 early fragments were searched again, about three times as hard and from another seed. In rev-vdW-DF2 that found a state over 0.1 eV lower (3% of a mean formation energy) in 6 of them, by at most 0.8 eV. The larger ones among them had had about 50 to 65 starts on PET-MAD, where later ones have 112."], "first_starts_that_became_something_else_on_PET-MAD": {"SiH2Cl* + H*": 3, "SiH3* + Cl*": 1}, "adsorption_energy_eV": {"reaction": "SiH3Cl(g) → SiH3Cl*", "rev-vdW-DF2": -0.39, "r²SCAN+rVV10": -0.46, "optB88-vdW": -0.43, "RPBE": 0.2, "range": "0.66 eV, 178% of their mean size (0.07 eV without RPBE)", "signs": "differ, but only by RPBE's"}, "formation_energy_eV": {"reaction": "SiH4(g) + HCl(g) → SiH3Cl* + H2(g)", "rev-vdW-DF2": -1.15, "r²SCAN+rVV10": -1.25, "optB88-vdW": -1.21, "RPBE": -0.48, "range": "0.77 eV, 75% of their mean size (0.10 eV without RPBE)", "signs": "agree"}, "desorption": {"about": "Whole, by detailed balance with an ideal gas, assuming that every collision sticks with no barrier, on 15 sites a nm². It may react sooner. The adsorbate's atoms vibrate harmonically on a rigid slab, with imaginary modes and those under 50 cm⁻¹ raised to that, which understates the entropy of what is loosely bound.", "°C": [200, 300, 400], "rev-vdW-DF2_zero_point_change_on_adsorbing_eV": 0.01, "free_energy_of_adsorption_at_10_Pa_eV": {"rev-vdW-DF2": [0.69, 0.9, 1.11], "r²SCAN+rVV10": [0.62, 0.83, 1.04], "optB88-vdW": [0.65, 0.86, 1.07]}, "log10_rate_constant_per_s": {"rev-vdW-DF2": [11.3, 11.9, 12.2], "r²SCAN+rVV10": [10.6, 11.2, 11.7], "optB88-vdW": [10.9, 11.5, 11.9], "range": [0.7, 0.7, 0.5]}, "unbound_at_this_structure_or_too_weakly_bound_for_a_rate_in": ["RPBE"]}, "in_rev-vdW-DF2": {"bonded": "no bond to the slab", "bonds_to_the_slab_Å": "none, and the nearest contact is 2.79 Å", "own_bonds_Å": {"Si1–H2": 1.49, "Si1–H3": 1.49, "Si1–H4": 1.48, "Si1–Cl5": 2.11}, "bader_charge_e": 0.02, "bader_charges_e": {"Si1": 2.66, "H2": -0.64, "H3": -0.64, "H4": -0.64, "Cl5": -0.73}, "work_function_eV": {"clean": 4.95, "with_it": 4.63}, "largest_move_of_a_slab_atom_Å": 0.02, "wavenumbers_cm-1": "37 42 50 57 85 149 473 603 621 868 878 906 2142 2182 2207", "structure_Å": "Si1 0.00 0.00 2.92; H2 -0.28 -0.18 4.36; H3 -0.43 -1.17 2.11; H4 -0.53 1.28 2.39; Cl5 2.10 0.10 2.79"}, "doubts": ["Some of these results are doubtful; see the notes after them."], "notes_on_the_results": {"doubts": ["In DFT 4 of its 5 starts didn't stay whole, and the lowest of those became SiH2* + Cl* + H*, so this minimum may be a high and short-lived one, whose energy is no guide to how strongly the face binds it."]}, "run_times": ["a search for a fragment's poses with the learned potential PET-MAD (101 atoms): 256 s on 16 vCPUs (Intel Xeon).", "relaxations with a learned potential, and not DFT (101 atoms): 10 s on one shared H100.", "rev-vdW-DF2 relaxation of a slab, 6 runs (96 to 101 atoms): 55 to 1,460 s each on 16 vCPUs (AMD EPYC, Intel Xeon).", "rev-vdW-DF2 single point on a slab, with a search for lower electronic states, 3 runs (96 to 101 atoms): 29 to 903 s each on 16 vCPUs (AMD EPYC, Intel Xeon).", "r²SCAN+rVV10 single point on a slab, with a search for lower electronic states, 2 runs (96 to 101 atoms): 116 to 159 s each on 16 vCPUs (AMD EPYC).", "optB88-vdW single point on a slab, with a search for lower electronic states, 2 runs (96 to 101 atoms): 31 to 37 s each on 16 vCPUs (AMD EPYC).", "RPBE single point on a slab, with a search for lower electronic states, 2 runs (96 to 101 atoms): 21 to 29 s each on 16 vCPUs (AMD EPYC).", "rev-vdW-DF2 force constants of an adsorbate by finite differences in the DFT code (101 atoms): 503 s on 16 vCPUs (AMD EPYC)."]}